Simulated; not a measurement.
{"formula": "FeNi5Zn4", "space_group": "P4/mmm", "property": "relaxed structure and formation energy", "method": {"name": "r²SCAN", "program": "dft", "known_error": "On magnetic metals in our tests, it missed measured formation enthalpies by 0.08 eV per atom and volumes by 2% on average. Its competing phases and elements may have used any of our builds. Put on one zero, their energies agreed within 0.13 meV per atom in nine of ten, but about one magnetic run in fifty ended in another state."}, "notes": ["A learned potential took the relaxation's first steps, and DFT finished it. No distortion of lower symmetry was looked for, except any that an order of spins or orbitals brings, so the crystal may be unstable against one.", "The hull is built from a list of measured and predicted phases of these elements, in the same method. Most of those were relaxed by a learned potential and then loosely by DFT, which in a few left the potential's cell as it was.", "In our tests the cohesive energies of 22 transition metals missed by 0.4 eV per atom on average, and a compound carries its elements' errors in proportion.", "The states at the Fermi level are averaged over about 0.1 eV.", "A label such as Ni1 counts that element's sites, in the structure's order.", "The formation energy is relative to ferromagnetic bcc Fe, ferromagnetic fcc Ni and hcp Zn.", "Our list of phases has no other structure of this formula, so none was compared.", "r²SCAN puts the magnetic metals Cr, Fe and Co too low in energy beside many of their compounds, so one that has been made can seem unstable, most of all where that element is among its competing phases. In our tests, the formation energies of CoSb, Co₂P, Zr₂Co, HfCo₂, FeGe, FeSi and Cr₃Si lay about 0.1 to 0.2 eV per atom above measured ones, but those of Pt's alloys with Cr or Fe (CrPt₃, FePt, FePt₃ and Fe₃Pt) lay about as far below.", "r²SCAN can give a metal moments that are too large, or that the real one lacks, and can choose the wrong order."], "caution": "Some of these results are doubtful; see the notes after them.", "values": {"formation_energy_eV_per_atom": -0.21, "energy_above_hull_meV_per_atom": 14, "cohesive_energy_eV_per_atom": 3.59, "band_gap_eV": 0.0, "states_at_fermi_level_per_eV_per_atom": 0.35, "unenhanced_sommerfeld_coefficient_mJ_per_K2_per_mol_of_atoms": 0.82, "density_g_per_cm3": 8.78, "volume_Å3_per_atom": 11.55, "magnetic_order": "ferromagnetic", "kind_of_order_is_decided_in_this_method": false, "net_moment_μB_per_formula_unit": 4.06, "dimensions_of_bonding": 3, "is_polar": false, "nearest_neighbours_Å": {"Fe–Ni": 2.46, "Ni–Zn": 2.48}, "neighbours": {"Fe": "8 Ni at 2.46 Å and 4 Fe at 2.68 Å [cuboctahedron]", "Ni1": "8 Zn at 2.48 Å and 4 Ni at 2.68 Å [cuboctahedron]", "Ni2": "4 Fe at 2.46 Å, 4 Zn at 2.52 Å and 4 Ni at 2.68 Å [cuboctahedron]", "Ni3": "8 Zn (4 at 2.48 and 4 at 2.49 Å) and 4 Ni at 2.68 Å [cuboctahedron]", "Zn1": "8 Ni (4 at 2.48 and 4 at 2.52 Å) and 4 Zn at 2.68 Å [cuboctahedron]", "Zn2": "8 Ni (4 at 2.48 and 4 at 2.49 Å) and 4 Zn at 2.68 Å [cuboctahedron]"}, "shortest_distances_of_other_pairs_Å": {"Fe–Zn": 3.22}, "lowest_mixture_of_other_formulas": [{"formula": "NiZn", "space_group": "P4/mmm", "share_of_atoms": 0.8, "formation_energy_eV_per_atom": -0.254, "structure_is_from": "the Materials Project"}, {"formula": "FeNi", "space_group": "P4/mmm", "share_of_atoms": 0.2, "formation_energy_eV_per_atom": -0.105, "structure_is_from": "the Materials Project"}], "energy_above_that_mixture_meV_per_atom": 14}, "structure": {"cell": {"a": 2.68, "c": 16.084}, "sites": [["Fe", "1a", 0, 0, 0], ["Ni", "1d", 0.5, 0.5, 0.5], ["Ni", "2h", 0.5, 0.5, 0.0971], ["Ni", "2h", 0.5, 0.5, 0.3001], ["Zn", "2g", 0, 0, 0.2003], ["Zn", "2g", 0, 0, 0.4002]], "relaxed_in": "r²SCAN", "before_relaxation": {"source": "a calculated one from the Alexandria database", "space_group": "P4/mmm", "cell": {"a": 2.674, "c": 16.736}, "sites": [["Fe", "1a", 0, 0, 0], ["Ni", "1d", 0.5, 0.5, 0.5], ["Ni", "2h", 0.5, 0.5, 0.0973], ["Ni", "2h", 0.5, 0.5, 0.2994], ["Zn", "2g", 0, 0, 0.1994], ["Zn", "2g", 0, 0, 0.3997]]}}, "notes_on_the_results": {"notes": ["The relaxed crystal is itself among the listed phases, one from Alexandria.", "The magnetic order is undecided, since the lowest states are too close to rank with confidence."]}, "run_times": {"relaxation_and_ground_state": ["The learned potential PET-OMat, first guess at the structure, which DFT may not use (10 atoms): 7 s on 4 vCPUs (AMD EPYC).", "r²SCAN single point, 9 runs: from 12 s (10 atoms, 324 k-points, light settings) to 37 s (10 atoms, 784 k-points, spin-polarised) on 4 vCPUs (AMD EPYC), summing to 3.3 min.", "r²SCAN single point, 8 runs (spin-polarised): from 11 s (20 atoms, 196 k-points, light settings) to 62 s (40 atoms, 128 k-points, light settings) on 16 vCPUs, summing to 4.3 min.", "r²SCAN relaxation (10 atoms, 392 k-points, spin-polarised, 6 steps): 16 s on 16 vCPUs (AMD EPYC).", "r²SCAN single point with band energies (10 atoms, 784 k-points, bands at 198 k-points, spin-polarised): 21 s on 16 vCPUs (AMD EPYC).", "Together these used 93 vCPU-minutes."]}}